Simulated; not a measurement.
{"formula": "K2CuCl2F2", "space_group": "Cmce", "property": "magnetic ordering temperature, exchange couplings and magnons", "method": {"name": "r²SCAN+U (U = 3 eV on Cu) fit to collinear orders' energies, with a classical Monte Carlo", "program": "The DFT code and UppASD 6.0.2", "known_error": "Our tests had too few crystals with such spins to give its error."}, "notes": ["These values belong to the calculated collinear order, which may well not be the real one, and another order would have others.", "The couplings are from the energies of collinear orders, with the relaxed crystal held. 15 runs were made, in cells of up to 28 atoms. The k-meshes have 16 to 36 points.", "Without a U, this fit gave KCuF₃ five times its measured temperature, so with spins on Cu its temperatures may be far too high.", "The model leaves out anisotropy, which can hold a collinear order against a small gain.", "The Curie–Weiss temperature is much rougher than an ordering temperature, and can have the wrong sign where couplings compete.", "A coupling's neighbours are the number of such pairs that an atom of its first site has, on average.", "With the same couplings, quantum spins S would have mean-field and Curie–Weiss temperatures (S + 1)/S times as large as these classical ones.", "With a U the couplings and magnons may still be too strong. Classical spins order too low, which can hide that in the temperature.", "The remaining notes are on the crystal's structure and ground state.", "In our tests on five chlorides and bromides, the gap in r²SCAN with a U was up to 1.5 eV too narrow. We have tested no fluoride, whose gap may be several eV too narrow.", "r²SCAN+U can choose the wrong magnetic order, or give one to a crystal that really has none."], "caution": "Some of these results are doubtful; see the notes after them.", "structure": {"cell": {"a": 14.712, "b": 6.18, "c": 6.18}, "sites": [["K", "8d", 0.3779, 0, 0], ["Cu", "4a", 0, 0, 0], ["Cl", "8d", 0.1581, 0, 0], ["F", "8f", 0, 0.2174, 0.2174]], "relaxed_in": "r²SCAN+U (U = 3 eV on Cu)", "starting_structure": "a calculated one from the Materials Project"}, "values": {"curie_temperature_K": null, "mean_field_temperature_K": null, "curie_weiss_temperature_K": 21, "model_keeps_the_order": false, "magnon_bandwidth_meV": null, "mean_spins_with_what_they_induce_μB": {"Cu": 1.0}, "chief_couplings": [{"pair": "Cu–Cu", "distance_Å": 4.37, "neighbours": 4, "J_meV": 1.43}, {"pair": "Cu–Cu", "distance_Å": 7.98, "neighbours": 8, "J_meV": -0.01}, {"pair": "Cu–Cu", "distance_Å": 8.74, "neighbours": 2, "J_meV": -0.08}]}, "ground_state": {"method": "r²SCAN+U", "program": "dft", "energy_above_hull_meV_per_atom": 0, "magnetic_order": "ferromagnetic", "kind_of_order_is_decided_in_this_method": false}, "notes_on_the_results": {"notes": ["They are fitted to E = −Σ J e·e over pairs of unit vectors, so a positive J favours parallel spins. There are 6 couplings, out to 8.7 Å, which take in those of longer bonds. Of the couplings, 2 are too small to tell from none, and taken as none. The fit has no separate term for one bond within that reach, at 8.74 Å, so its coupling is either missing or taken in by others. The fit misses the energies by 0.01 meV per spin, where those energies span 5.8 meV per spin.", "All of one atom's couplings add up to: Cu +5.46 meV.", "Cooled in UppASD, the model ends in another collinear order, 0.09 meV per spin below this order. That gain is 3.3% of the cooled state's energy. In that state the Cu–Cu pairs at 7.98 Å that are parallel in this order have a mean cosine of −1.00.", "In a classical Monte Carlo (UppASD) the cooled state orders at 12 K, against 22 K in mean field. Since that state isn't the collinear order that was calculated, neither of its temperatures is given as a value.", "The remaining notes are on the crystal's structure and ground state.", "The magnetic order is undecided, since the lowest states are too close to rank with confidence."]}, "run_times": {"this_property": ["r²SCAN+U single point, 9 runs (spin-polarised): from 12 s (14 atoms, 36 k-points) to 50 s (28 atoms, 24 k-points) on 4 vCPUs, summing to 3.9 min.", "r²SCAN+U single point, 6 runs (28 atoms, 18 k-points, spin-polarised): 9 to 30 s each on 16 vCPUs, summing to 1.7 min.", "UppASD, classical Heisenberg Monte Carlo temperature scan with the model's ground state (2 spins and 14 couplings per cell, supercells of some thousands of spins): 30 s on 16 vCPUs (AMD EPYC).", "Together these used 51 vCPU-minutes."]}}